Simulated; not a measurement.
{"formula": "HgCdS2", "space_group": "Pna2_1", "property": "Seebeck coefficient against doping and temperature", "of": {"carriers": "electrons"}, "method": {"name": "Boltzmann equation at a constant relaxation time, on HSE06's bands with spin–orbit coupling, as our own script fitted them to its levels and r²SCAN's", "program": "The DFT code and BoltzTraP2 26.3.1", "known_error": "In our tests on 16 doped crystals with gaps under 1 eV in r²SCAN, it missed 66 measured coefficients by 20 μV/K in the median, and nine in ten by under 70. Our checks add no k-points between the lines that a note describes, so a value can occasionally be off by several times what they show, above all where many bands cross near an edge, as in a supercell."}, "notes": ["Each mass is that of one parabolic band with as many electrons and the same conductivity or Seebeck coefficient.", "The values without an axis are for grains of all orientations side by side.", "While one sign of carrier conducts, the coefficient depends on how the relaxation time changes with energy, and not on its length. The second set of values has scattering in proportion to the density of states, which in doped crystals missed measurements by more, nearly always falling short, and sometimes had the wrong sign.", "The highest power factor is sought among the dopings of 10¹⁷ to 10²¹ per cm³ that give the coefficient the carriers' own sign, and leave the Fermi level within 0.5 eV of the gap.", "Doping only moves the Fermi level in the static crystal's bands, which is crude at 10²¹ per cm³. Phonon drag and polarons are left out, and whether the crystal can be so doped or so heated isn't calculated.", "The remaining notes are on the crystal's structure and ground state.", "Without spin–orbit coupling, a narrow gap in r²SCAN+rVV10 of a compound of Sb, Te, Hg or Tl can be too wide as well as too narrow."], "structure": {"cell": {"a": 7.2, "b": 8.304, "c": 6.777}, "sites": [["Hg", "4a", 0.0834, 0.1245, 0], ["Cd", "4a", 0.0838, 0.6245, 0.0002], ["S", "4a", 0.0821, 0.6237, 0.6261], ["S", "4a", 0.0844, 0.1269, 0.6224]], "relaxed_in": "r²SCAN+rVV10", "starting_structure": "a calculated one from the Alexandria database"}, "values": {"net_doping_per_cm3": [1e+18, 1e+19, 1e+20, 1e+21], "seebeck_coefficient_microvolt_per_K": {"300 K": [-232, -81, -23, null], "600 K": [-322, -145, -46, null], "900 K": [-378, -193, -68, null]}, "seebeck_coefficient_with_scattering_by_density_of_states_microvolt_per_K": {"300 K": [-185, null, -6, null], "600 K": [-267, -95, -13, null], "900 K": [-318, -134, -22, null]}, "seebeck_coefficient_by_axis_microvolt_per_K": {"a": {"300 K": [-232, -81, -23, null], "600 K": [-321, -144, -45, null], "900 K": [-378, -192, -67, null]}, "b": {"300 K": [null, null, -23, null], "600 K": [-321, -144, -46, null], "900 K": [-378, -193, -68, null]}, "c": {"300 K": [-233, -81, -23, null], "600 K": [-322, -146, -46, null], "900 K": [-380, -194, -69, null]}}, "conductivity_over_relaxation_time_1e18_per_ohm_m_s": {"300 K": [0.21, 1.9, 13, null], "600 K": [0.19, 1.8, 13, null], "900 K": [0.18, 1.7, 13, null]}, "conductivity_over_relaxation_time_by_axis_1e18_per_ohm_m_s": {"a": {"300 K": [0.2, 1.8, 12, null], "600 K": [0.19, 1.7, 12, null], "900 K": [0.17, 1.6, 12, null]}, "b": {"300 K": [null, 1.9, 13, null], "600 K": [0.19, 1.8, 12, null], "900 K": [0.17, 1.6, 12, null]}, "c": {"300 K": [0.22, 2.0, 14, null], "600 K": [0.2, 1.9, 14, null], "900 K": [0.19, 1.8, 14, null]}}, "undoped_seebeck_coefficient_microvolt_per_K": {"900 K": -548}, "undoped_seebeck_coefficient_with_scattering_by_density_of_states_microvolt_per_K": {"900 K": -720}, "undoped_seebeck_coefficient_by_axis_microvolt_per_K": {"a": {"900 K": -535}, "b": {"900 K": -541}, "c": {"900 K": -566}}, "undoped_conductivity_over_relaxation_time_1e18_per_ohm_m_s": {"900 K": 0.0018}, "undoped_conductivity_over_relaxation_time_by_axis_1e18_per_ohm_m_s": {"a": {"900 K": 0.0017}, "b": {"900 K": 0.0017}, "c": {"900 K": 0.0019}}, "undoped_carriers_of_each_sign_per_cm3": {"900 K": 8700000000000000.0}, "fermi_level_above_the_conduction_band_bottom_eV": {"300 K": [0.0, 0.12, 0.47, null], "600 K": [-0.06, 0.1, 0.46, null], "900 K": [-0.14, 0.06, 0.45, null]}, "conductivity_mass_in_electron_masses": {"300 K": [0.13, 0.15, 0.22, null], "600 K": [0.15, 0.16, 0.22, null], "900 K": [0.16, 0.17, 0.22, null]}, "seebeck_mass_in_electron_masses": {"300 K": [0.13, 0.13, 0.16, null], "600 K": [0.13, 0.13, 0.17, null], "900 K": [0.14, 0.14, 0.17, null]}, "highest_power_factor_over_relaxation_time_1e10_W_per_m_K2_s": {"300 K": 1.4, "600 K": 3.8, "900 K": 6.9}, "doping_at_that_power_factor_per_cm3": {"300 K": 4e+18, "600 K": 1e+19, "900 K": 2e+19}, "seebeck_coefficient_at_that_power_factor_microvolt_per_K": {"300 K": -137, "600 K": -135, "900 K": -134}, "gap_of_these_bands_eV": 1.33}, "ground_state": {"method": "r²SCAN+rVV10", "program": "dft", "energy_above_hull_meV_per_atom": 25, "magnetic_order": "none"}, "notes_on_the_results": {"notes": ["The bands are r²SCAN's, corrected by a fit to HSE06's own levels at 36 k-points. Near the edges the fit misses a point that is left out of it by about 4 meV, on average.", "The bands have a gap of 1.33 eV, against a gap of 0.72 eV in r²SCAN with spin–orbit coupling.", "Within 0.3 eV of their bottom, the conduction bands have minima at Γ (one valley).", "The sums count the calculated bands' states within 1.2 eV of the band edges, with BoltzTraP2's limit on the Fermi function's argument (fd._FD_XMAX) set to 60. For the second set, our script finds the mean squared velocity at each energy in bins of 0.005 meV, on up to eight randomly shifted k-meshes.", "BoltzTraP2 interpolated the bands from 433 k-points that symmetry leaves distinct, and misses further points near the edges by about 1 meV. The crystal's lattice planes lie up to 8.3 Å apart, so each k-point near a band edge was put on a line of 12 across the zone, at right angles to those planes. As a check, the sums were repeated with lines of half as many, and with a Fourier series that is smoother from one line to the next, each time with other random shifts. That changes the given tables of Seebeck coefficients and conductivities by 5% or less, with a coefficient's size taken as at least 86 μV/K and at most 500. Any that it changes by over 5%, or doesn't give, is null, as is an axis's coefficient wherever its conductivity is. So is any mass or power factor that rests on one, or itself changes by over 10%, or whose best doping isn't settled.", "The undoped values hang on the gap, and the coefficient above all on the assumption that electrons and holes have the same relaxation time. At 900 K they hold only for a perfect crystal, since a real one's defects can outnumber so few carriers. At 300 and 600 K so few carriers cross the gap that they aren't given.", "A Seebeck coefficient is also null where the Fermi level would lie over 0.5 eV beyond the gap, which wasn't calculated."]}, "run_times": {"this_property": ["r²SCAN single point, 2 runs (16 atoms): 27 s (36 k-points) and 38 s (96 k-points) on 4 vCPUs (AMD EPYC).", "r²SCAN single point with band energies (16 atoms, 72 k-points, bands at 93 k-points): 34 s on 16 vCPUs (AMD EPYC).", "r²SCAN single point with band energies (16 atoms, 72 k-points, bands at 4 k-points): 43 s on 4 vCPUs (AMD EPYC).", "r²SCAN+SOC single point with band energies, 6 runs (16 atoms, 48 k-points): from 27 s (bands at 6 k-points) to 78 s (bands at 61 k-points) on 16 vCPUs (AMD EPYC), summing to 4.8 min.", "Gaussian-process model of a hybrid's correction to the bands, 3 runs: 2 s each on 4 vCPUs (AMD EPYC), summing to 6 s.", "HSE06+SOC single point with band energies, 4 runs (16 atoms, 12 k-points, light settings): from 99 s (bands at 6 k-points) to 2.6 min (bands at 9 k-points) on 32 vCPUs (AMD EPYC), summing to 8.7 min.", "r²SCAN+SOC single point with band energies, 5 runs (16 atoms, 48 k-points): from 2.0 min to 4.1 min (both of those: bands at 62 k-points) on 16 vCPUs (Intel Xeon), summing to 15 min.", "BoltzTraP2, band interpolation and Boltzmann transport, 3 runs (16 atoms, 18 bands): from 17 s (433 irreducible k-points) to 22 s (333 irreducible k-points) on 4 vCPUs (AMD EPYC), summing to 59 s.", "BoltzTraP2, band interpolation and search for valleys (16 atoms, 18 bands, 126 irreducible k-points): 6 s on 4 vCPUs (AMD EPYC).", "Together these used 10 vCPU-hours."]}}